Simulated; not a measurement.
{"formula": "NaLiPb2Cl6", "space_group": "R3", "property": "effective masses", "method": {"name": "r²SCAN+rVV10 without spin–orbit coupling or phonons, as the bare bands' conductivity masses, averaged over each edge's carriers at 300 K", "program": "The DFT code and BoltzTraP2 26.3.1", "known_error": "Without spin–orbit coupling, masses in compounds of Tl, Pb, Bi, Po or At can be far off, and in our tests on two lead chalcogenides were about four times the measured ones or more."}, "notes": ["A carrier's mass is the harmonic mean over directions.", "The distance to the next band is the least at one k-point, among the states within 0.1 eV of the edge.", "Spin–orbit coupling on its heavy atoms can change the masses markedly.", "Coordinates of k are in the reciprocal axes of the conventional cell.", "The remaining notes are on the crystal's structure and ground state.", "Without spin–orbit coupling, the gap in r²SCAN+rVV10 of a halide of Tl or Pb is typically about 10% too narrow.", "With spin–orbit coupling a gap in r²SCAN+rVV10 is usually too narrow, so it needn't be nearer the real one than the gap without."], "structure": {"cell": {"a": 7.042, "c": 17.984}, "sites": [["Na", "3a", 0, 0, 0], ["Li", "3a", 0, 0, 0.4989], ["Pb", "3a", 0, 0, 0.2933], ["Pb", "3a", 0, 0, 0.795], ["Cl", "9b", 0.0612, 0.3373, 0.5685], ["Cl", "9b", 0.0694, 0.7083, 0.0722]], "relaxed_in": "r²SCAN+rVV10", "starting_structure": "a calculated one from the Alexandria database"}, "values": {"electron_mass_mₑ": 1.9, "electron_masses_by_direction_mₑ": {"in the ab plane": 1.9, "along c": 1.9}, "electron_density_of_states_mass_mₑ": 5.5, "effective_density_of_conduction_states_at_300_K_per_cm3": 3.2e+20, "conduction_bottom_at": "near k = (0.54, −0.37, 0.99)", "distance_to_the_next_conduction_band_eV": 0.04, "hole_mass_mₑ": 3.0, "hole_masses_by_direction_mₑ": {"in the ab plane": 2.4, "along c": 6.3}, "hole_density_of_states_mass_mₑ": 3.2, "effective_density_of_valence_states_at_300_K_per_cm3": 1.4e+20, "valence_top_at": "Γ", "distance_to_the_next_valence_band_eV": 0.12}, "ground_state": {"method": "r²SCAN+rVV10", "program": "dft", "energy_above_hull_meV_per_atom": 44, "magnetic_order": "none"}, "run_times": {"this_property": ["r²SCAN+rVV10 single point with band energies, 3 runs (10 atoms, 50 k-points): from 5 s (bands at 1 k-point) to 31 s (bands at 40 k-points) on 4 vCPUs, summing to 42 s.", "r²SCAN+rVV10 single point with band energies, 4 runs (10 atoms, 50 k-points): from 9 s (bands at 281 k-points) to 24 s (bands at 320 k-points) on 16 vCPUs, summing to 65 s.", "BoltzTraP2, band interpolation and Boltzmann transport (10 atoms, 5 bands, 567 irreducible k-points): 21 s on 4 vCPUs (Intel Xeon).", "Together these used 22 vCPU-minutes."]}}